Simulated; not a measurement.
{"material": "amorphous SiO₂/largely crystalline HfO₂ with an oxide layer of 75% B and 25% Ce", "family": "dipole layers between amorphous silica and largely crystalline hafnia", "design": {"dopant": "B", "codopant": "Ce", "share": 25}, "added_cations_1e14_per_cm2": {"B": 5.44, "Ce": 1.81}, "method": "Learned potentials made this structure. NEP89 quenched the two films, and PET-MAD relaxed them, and then, with every mass set to 25 u, melted the middle of the stack at 5000 K, held it at 3200 K for 4.5 ps, cooled it to 1400 K in 9 ps and then to 100 K, and relaxed it. r²SCAN at 500 eV (PAW, Γ point, dipole correction) then relaxed it for up to 12 steps, towards 0.12 eV/Å. Atoms tagged 0 stayed where the potentials put them, and those tagged 2 moved as one body. The undoped stacks' and crystalline oxides' values were calculated beforehand in the DFT code, with the same PAW files. A threshold shift is the vacuum step of a blank, which is the same stack with a layer of HfO₂, less this stack's.", "check_against_measurements": "This method missed its check: for six elements, differences between mean shifts were 0.32 V off, where 0.25 was allowed and predicting no change gives 0.44. That supports a large change's direction, and not its size. The other quantities are unchecked. No measured shift was compared for B. No measured shift was compared for Ce.", "limits": "There is no silicon channel, gate metal or fixed charge, and the layer was put at the interface by hand. The potentials have no explicit long-range electrostatics. PET-MAD's energies favour large dipoles more than r²SCAN's do, so it probably exaggerates differences between layers. The slab's free faces can set its gap. The melt's height is fixed by an assumed volume for each oxide, which the added thickness mostly repeats.", "note": "This is one small glass. Its step scatters from glass to glass by 0.6 to 1.2 V, depending on the layer, so only the mean of many is a prediction. A state's shares are as the DFT code divides it among the atoms, and another division would give other shares.", "zero_of_the_shifts": "The blank only adds HfO₂ to HfO₂, which should shift nothing, yet its vacuum step lies 0.26 ± 0.05 V from that of the stack with no layer, for an unknown cause. So the zero of these shifts is unsure by about that much, and those from the blank were mostly more negative than the measured ones.", "threshold_shift_of_all_cells_V": {"mean": -0.508, "standard_error": 0.073, "cells": 122, "mean_from_the_stack_with_no_layer": -0.241}, "r2SCAN": {"vacuum_step_hafnia_less_silica_eV": -2.372, "slab_gap_eV": 1.267, "highest_filled_state_shares": {"O": 0.96, "Si": 0.03, "Hf": 0.0, "B": 0.0, "Ce": 0.0}, "lowest_empty_state_shares": {"O": 0.03, "Si": 0.0, "Hf": 0.0, "B": 0.0, "Ce": 0.96}, "threshold_shift_V": 0.813, "largest_force_left_eV_per_angstrom": 1.946, "dopants": {"B": {"effective_coordination_number": 2.96, "oxygen_bond_angstrom": 1.361, "share_of_its_oxygens_on_Si": 0.33, "share_of_its_oxygens_on_Hf": 0.4}, "Ce": {"effective_coordination_number": 4.93, "oxygen_bond_angstrom": 2.226, "share_of_its_oxygens_on_Si": 0.3, "share_of_its_oxygens_on_Hf": 0.6}}, "Si_O_Si_bridges": 44, "oxygens_on_one_Si": 9, "O_O_bonds": 0}, "structure_from_the_learned_potentials": {"cell_angstrom": [10.5, 10.5, 29.0], "elements": "O O Si O O O O Si Si O O Si O O O Si O O Si Si Si O O Si O O O Si O O Si Si O O O O O Si Si O O O Si Si O O Si O O Si O O O O O O O O O Si O Si Si O O O O Si Si O O Si O Hf O Hf O Hf Hf O O Hf Hf O O O O Hf O O O O O O O Hf O Hf O Hf O Hf O O Hf O O Hf O O O Hf O Hf O O O O O Hf O O O Hf O O O O Hf Hf O Hf Hf Hf O O O Hf O O O O O Hf O O B B O O O B O O O O B B B Ce Ce O O O O", "tags": "011101000101001110010010000011001100010010101110111010100001101011110111112211121121222211222112111112122111222222221111121112121221121222211222111111111111111111111", "positions_angstrom": [[2.293, 9.936, 7.328], [9.839, 0.937, 11.114], [6.148, 7.726, 12.241], [4.379, 4.514, 12.894], [10.026, 10.475, 7.533], [8.067, 5.087, 13.349], [7.614, 9.796, 6.224], [3.198, 8.731, 6.734], [0.568, 2.601, 8.801], [3.763, 3.201, 10.761], [9.346, 1.275, 5.436], [8.591, 10.482, 11.472], [1.461, 1.271, 8.809], [9.196, 4.045, 5.568], [5.859, 4.568, 10.594], [6.507, 5.917, 9.962], [7.722, 7.447, 12.518], [6.15, 9.936, 8.38], [1.002, 10.329, 8.227], [7.461, 2.174, 12.937], [3.392, 6.002, 7.61], [3.493, 7.612, 7.886], [7.688, 2.63, 14.444], [0.441, 7.893, 5.933], [5.853, 1.203, 6.418], [0.282, 7.858, 7.575], [1.754, 5.787, 7.676], [6.083, 5.442, 6.875], [8.036, 5.816, 10.564], [4.898, 0.335, 10.591], [0.398, 6.431, 8.385], [9.341, 2.633, 6.357], [5.784, 7.15, 10.748], [2.441, 5.502, 10.819], [2.081, 8.043, 5.661], [0.166, 2.857, 7.259], [4.703, 9.292, 6.252], [2.947, 4.293, 9.867], [6.062, 10.117, 6.763], [10.09, 9.16, 5.352], [2.068, 3.627, 13.852], [6.029, 2.026, 8.879], [3.006, 4.93, 13.67], [9.2, 10.286, 6.128], [0.892, 9.446, 9.602], [1.632, 3.674, 9.274], [0.601, 9.259, 11.168], [9.614, 5.577, 7.79], [0.704, 2.909, 12.09], [5.042, 3.674, 11.66], [9.821, 2.978, 9.743], [6.267, 6.156, 8.318], [5.249, 7.124, 13.443], [4.55, 5.86, 6.408], [1.309, 10.383, 12.117], [10.116, 6.56, 5.421], [7.469, 5.895, 6.102], [5.995, 3.833, 6.879], [8.076, 2.392, 7.336], [6.149, 0.53, 9.565], [7.548, 0.18, 10.271], [9.087, 5.544, 6.213], [9.861, 2.521, 11.28], [3.85, 4.76, 8.579], [1.384, 7.963, 11.774], [2.017, 6.092, 13.069], [5.847, 9.313, 12.135], [1.138, 6.344, 11.469], [6.465, 2.39, 7.361], [8.507, 2.983, 11.972], [0.411, 6.574, 9.942], [8.546, 6.068, 12.125], [6.293, 4.808, 19.854], [8.347, 0.676, 19.41], [4.655, 0.664, 21.638], [8.147, 1.926, 23.217], [9.937, 9.991, 20.016], [1.145, 6.109, 19.586], [2.929, 3.524, 18.266], [6.393, 3.077, 23.646], [4.046, 8.381, 15.601], [6.464, 8.836, 18.168], [9.893, 4.512, 22.115], [2.633, 1.895, 19.41], [4.655, 5.914, 21.633], [9.9, 0.636, 23.592], [1.144, 0.67, 21.634], [4.649, 7.174, 23.215], [6.518, 4.409, 16.106], [1.742, 7.622, 16.311], [9.903, 8.327, 23.644], [8.151, 8.642, 21.831], [4.652, 8.641, 21.826], [2.9, 9.905, 19.983], [8.22, 4.921, 18.008], [4.648, 1.926, 23.218], [6.374, 10.289, 19.928], [4.663, 6.185, 19.454], [2.758, 7.236, 19.081], [6.354, 3.784, 18.063], [4.653, 9.926, 17.939], [1.145, 1.927, 23.216], [4.493, 4.84, 17.893], [1.144, 3.394, 21.825], [1.146, 7.177, 23.211], [4.92, 2.359, 18.401], [1.091, 4.598, 18.27], [9.721, 3.616, 18.364], [6.404, 0.636, 23.589], [4.647, 3.388, 21.823], [2.897, 5.884, 23.577], [9.9, 9.764, 22.118], [8.143, 5.92, 21.634], [2.896, 4.507, 22.112], [8.145, 3.393, 21.827], [1.139, 5.917, 21.631], [7.826, 2.496, 18.661], [2.997, 4.783, 20.004], [6.455, 7.421, 19.712], [8.306, 4.395, 15.168], [4.901, 7.35, 17.733], [2.897, 8.324, 23.643], [1.633, 10.217, 17.508], [4.476, 0.696, 19.474], [9.79, 4.707, 20.058], [6.398, 5.885, 23.59], [1.922, 2.82, 16.673], [6.397, 8.326, 23.648], [3.116, 8.503, 17.462], [6.403, 9.76, 22.12], [8.155, 0.669, 21.636], [1.166, 0.419, 19.466], [8.274, 6.332, 19.509], [6.396, 4.511, 22.117], [10.246, 1.794, 18.996], [9.895, 3.078, 23.644], [2.897, 0.635, 23.585], [8.149, 7.174, 23.219], [2.896, 3.076, 23.642], [8.392, 6.395, 15.688], [7.897, 10.184, 17.861], [1.15, 8.644, 21.821], [9.894, 5.886, 23.587], [2.9, 9.76, 22.118], [10.167, 5.975, 12.187], [3.623, 10.025, 12.435], [4.804, 10.072, 11.721], [7.936, 7.366, 16.483], [5.976, 2.505, 12.302], [9.492, 9.118, 11.514], [10.049, 3.412, 16.256], [1.779, 2.691, 12.902], [0.376, 1.186, 16.014], [7.859, 0.585, 12.795], [2.661, 1.651, 12.834], [8.182, 7.536, 17.823], [2.521, 0.374, 12.411], [1.268, 0.136, 16.192], [0.668, 2.499, 16.252], [5.394, 6.512, 15.503], [2.368, 8.04, 14.372], [10.055, 7.207, 19.577], [3.453, 5.648, 15.054], [6.847, 8.164, 16.106], [1.758, 10.011, 15.116]]}, "structure_after_r2SCAN": {"cell_angstrom": [10.5, 10.5, 29.0], "elements": "O O Si O O O O Si Si O O Si O O O Si O O Si Si Si O O Si O O O Si O O Si Si O O O O O Si Si O O O Si Si O O Si O O Si O O O O O O O O O Si O Si Si O O O O Si Si O O Si O Hf O Hf O Hf Hf O O Hf Hf O O O O Hf O O O O O O O Hf O Hf O Hf O Hf O O Hf O O Hf O O O Hf O Hf O O O O O Hf O O O Hf O O O O Hf Hf O Hf Hf Hf O O O Hf O O O O O Hf O O B B O O O B O O O O B B B Ce Ce O O O O", "tags": "011101000101001110010010000011001100010010101110111010100001101011110111112211121121222211222112111112122111222222221111121112121221121222211222111111111111111111111", "positions_angstrom": [[2.293, 9.936, 7.328], [9.736, 1.035, 11.073], [6.12, 7.863, 12.148], [4.267, 4.611, 13.023], [10.026, 10.475, 7.533], [7.986, 5.268, 13.155], [7.614, 9.796, 6.224], [3.198, 8.731, 6.734], [0.568, 2.601, 8.801], [3.763, 3.293, 10.84], [9.346, 1.275, 5.436], [8.553, 10.558, 11.518], [1.461, 1.271, 8.809], [9.196, 4.045, 5.568], [5.818, 4.748, 10.729], [6.478, 6.017, 9.947], [7.698, 7.633, 12.402], [6.15, 9.936, 8.38], [1.002, 10.329, 8.227], [7.449, 2.315, 12.944], [3.392, 6.002, 7.61], [3.493, 7.612, 7.886], [7.721, 2.866, 14.423], [0.441, 7.893, 5.933], [5.853, 1.203, 6.418], [0.282, 7.858, 7.575], [1.754, 5.787, 7.676], [6.083, 5.442, 6.875], [8.028, 5.959, 10.47], [4.836, 0.384, 10.547], [0.398, 6.431, 8.385], [9.341, 2.633, 6.357], [5.759, 7.301, 10.66], [2.45, 5.557, 10.866], [2.081, 8.043, 5.661], [0.166, 2.857, 7.259], [4.703, 9.292, 6.252], [2.932, 4.334, 9.89], [6.062, 10.117, 6.763], [10.09, 9.16, 5.352], [1.882, 3.739, 13.816], [6.029, 2.026, 8.879], [2.849, 5.023, 13.714], [9.2, 10.286, 6.128], [0.823, 9.45, 9.58], [1.624, 3.67, 9.335], [0.596, 9.338, 11.157], [9.614, 5.577, 7.79], [0.606, 2.984, 12.036], [4.994, 3.82, 11.761], [9.77, 3.029, 9.657], [6.267, 6.156, 8.318], [5.262, 7.172, 13.345], [4.55, 5.86, 6.408], [1.311, 10.534, 11.969], [10.116, 6.56, 5.421], [7.469, 5.895, 6.102], [5.995, 3.833, 6.879], [8.076, 2.392, 7.336], [6.118, 0.532, 9.559], [7.468, 0.153, 10.348], [9.087, 5.544, 6.213], [9.78, 2.616, 11.198], [3.85, 4.76, 8.579], [1.402, 8.051, 11.699], [1.918, 6.226, 13.129], [5.772, 9.427, 12.175], [1.142, 6.449, 11.47], [6.465, 2.39, 7.361], [8.45, 3.098, 11.923], [0.393, 6.542, 9.942], [8.538, 6.273, 11.996], [6.564, 5.139, 19.449], [8.545, 1.009, 18.978], [4.899, 1.019, 21.192], [8.391, 2.281, 22.771], [10.178, 10.368, 19.578], [1.372, 6.541, 19.03], [3.144, 3.864, 17.844], [6.637, 3.432, 23.2], [3.406, 8.366, 15.583], [6.737, 9.115, 17.674], [10.138, 4.867, 21.668], [2.911, 2.267, 19.071], [4.899, 6.269, 21.186], [10.144, 0.99, 23.145], [1.388, 1.024, 21.187], [4.893, 7.528, 22.768], [6.646, 4.944, 15.775], [1.592, 7.651, 17.222], [10.147, 8.682, 23.198], [8.395, 8.997, 21.384], [4.896, 8.996, 21.379], [3.123, 10.234, 19.411], [8.484, 5.237, 17.533], [4.892, 2.281, 22.771], [6.613, 10.637, 19.506], [4.908, 6.52, 19.101], [3.154, 7.635, 19.182], [6.584, 4.134, 17.686], [4.919, 10.291, 17.508], [1.389, 2.282, 22.769], [4.717, 5.232, 17.49], [1.388, 3.748, 21.378], [1.391, 7.532, 22.764], [5.137, 2.725, 17.944], [1.32, 4.889, 17.846], [9.988, 3.954, 17.907], [6.648, 0.991, 23.142], [4.891, 3.743, 21.376], [3.141, 6.239, 23.13], [10.144, 10.119, 21.671], [8.387, 6.274, 21.187], [3.14, 4.862, 21.665], [8.389, 3.747, 21.38], [1.383, 6.272, 21.184], [8.004, 2.814, 18.237], [3.238, 5.088, 19.55], [6.748, 7.755, 19.232], [8.435, 4.666, 14.904], [4.993, 7.777, 17.457], [3.142, 8.679, 23.196], [1.652, 10.492, 17.162], [4.754, 1.072, 19.017], [10.039, 5.079, 19.604], [6.642, 6.239, 23.144], [1.98, 2.909, 16.47], [6.642, 8.681, 23.201], [3.25, 8.93, 17.596], [6.647, 10.114, 21.673], [8.399, 1.024, 21.189], [1.358, 0.886, 19.054], [8.548, 6.659, 19.089], [6.64, 4.866, 21.67], [10.415, 2.166, 18.614], [10.139, 3.433, 23.198], [3.142, 0.99, 23.138], [8.393, 7.529, 22.772], [3.14, 3.431, 23.196], [8.893, 6.733, 15.285], [8.116, 10.502, 17.416], [1.394, 8.999, 21.374], [10.138, 6.24, 23.14], [3.145, 10.115, 21.671], [10.138, 6.149, 12.2], [3.614, 10.243, 12.463], [4.738, 10.188, 11.714], [8.246, 7.579, 16.048], [5.935, 2.657, 12.404], [9.507, 9.234, 11.582], [10.238, 3.65, 15.834], [1.622, 2.751, 12.907], [0.446, 1.374, 15.546], [7.838, 0.72, 12.839], [2.479, 1.71, 12.969], [8.544, 7.871, 17.354], [2.459, 0.477, 12.427], [1.071, 0.219, 15.896], [0.786, 2.666, 15.879], [5.141, 6.73, 15.354], [1.549, 7.655, 15.016], [10.244, 7.59, 19.355], [3.129, 5.617, 15.214], [6.991, 8.164, 15.717], [1.2, 9.719, 15.026]]}, "run_times": ["melt and quench of 2 cells with the learned potential PET-MAD, 64 runs (165 atoms): 2,127 to 4,550 s each on 4 vCPUs (AMD EPYC, Intel Xeon).", "r²SCAN relaxation, 126 runs (165 atoms): 375 to 9,217 s each on 16 vCPUs (AMD EPYC, Intel Xeon).", "HSE06 single point, 3 runs (165 atoms): 893 to 955 s each on 16 vCPUs (Intel Xeon).", "r²SCAN relaxation, with no result as it passed its time limit: 21,604 s on 16 vCPUs (Intel Xeon)."]}